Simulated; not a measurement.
{"formula": "Rb3Cu2NiCl9", "space_group": "P-3m1", "property": "relaxed structure and formation energy", "method": {"name": "r²SCAN+U (U = 3 eV on Cu and 2.4 eV on Ni)", "program": "dft", "known_error": "On oxides, oxysalts and halides of mono- and divalent Cu in our tests, each left out of the fit of its elements' energies, it missed measured formation enthalpies by 0.02 eV per atom on average. Its competing phases and elements may have used any of our builds. Put on one zero, their energies agreed within 0.13 meV per atom in nine of ten, but about one magnetic run in fifty ended in another state."}, "notes": ["A learned potential took the relaxation's first steps, and DFT finished it. No distortion of lower symmetry was looked for, except any that an order of spins or orbitals brings, so the crystal may be unstable against one.", "The hull is built from a list of measured and predicted phases of these elements, in the same method. Most of those were relaxed by a learned potential and then loosely by DFT, which in a few left the potential's cell as it was.", "The energies of the metals with a U, and of O₂, F₂ and Cl₂, each have a shift that is fitted to measured formation enthalpies.", "The states at the Fermi level are averaged over about 0.1 eV.", "A label such as Rb1 counts that element's sites, in the structure's order.", "The formation energy is relative to bcc Rb, Cu's fitted energy, Ni's fitted energy and Cl₂'s fitted energy.", "Our list of phases has no other structure of this formula, so none was compared.", "r²SCAN+U can choose the wrong magnetic order, or give one to a crystal that really has none."], "caution": "Some of these results are doubtful; see the notes after them.", "values": {"formation_energy_eV_per_atom": -1.373, "energy_above_hull_meV_per_atom": 61, "band_gap_eV": 0.0, "states_at_fermi_level_per_eV_per_atom": 0.16, "unenhanced_sommerfeld_coefficient_mJ_per_K2_per_mol_of_atoms": 0.38, "density_g_per_cm3": 3.66, "volume_Å3_per_atom": 23.04, "magnetic_order": "ferrimagnetic", "kind_of_order_is_decided_in_this_method": true, "net_moment_μB_per_formula_unit": 0.0, "dimensions_of_bonding": 3, "is_polar": false, "nearest_neighbours_Å": {"Ni–Cl": 2.41, "Cu–Cl": 2.42, "Rb–Cl": 3.44}, "neighbours": {"Rb1": "12 Cl at 3.44 Å [RbCl₁₂ cuboctahedron]", "Rb2": "12 Cl at 3.44 Å [RbCl₁₂ cuboctahedron]", "Cu": "6 Cl (3 at 2.42 and 3 at 2.47 Å) [CuCl₆ octahedron]", "Ni": "6 Cl at 2.41 Å [NiCl₆ octahedron]", "Cl1": "2 Cu at 2.42 Å (180° apart) and 4 Rb at 3.44 Å", "Cl2": "1 Ni at 2.41 Å, 1 Cu at 2.47 Å (Ni–Cl–Cu 180°) and 4 Rb at 3.44 Å"}, "lowest_mixture_of_other_formulas": [{"formula": "RbCuCl3", "space_group": "C2/c", "share_of_atoms": 0.667, "formation_energy_eV_per_atom": -1.37, "structure_is_from": "the Materials Project"}, {"formula": "RbNiCl3", "space_group": "P6_3/mmc", "share_of_atoms": 0.333, "formation_energy_eV_per_atom": -1.56, "structure_is_from": "the Materials Project"}], "energy_above_that_mixture_meV_per_atom": 61}, "structure": {"cell": {"a": 6.885, "c": 8.418}, "sites": [["Rb", "1a", 0, 0, 0], ["Rb", "2d", "1/3", "2/3", 0.3336], ["Cu", "2d", "1/3", "2/3", 0.8356], ["Ni", "1b", 0, 0, 0.5], ["Cl", "3e", 0.5, 0, 0], ["Cl", "6i", 0.1652, 0.8348, 0.6652]], "relaxed_in": "r²SCAN+U (U = 3 eV on Cu and 2.4 eV on Ni)", "before_relaxation": {"source": "a calculated one from the Alexandria database", "space_group": "P-3m1", "cell": {"a": 6.912, "c": 8.445}, "sites": [["Rb", "1a", 0, 0, 0], ["Rb", "2d", "1/3", "2/3", 0.3313], ["Cu", "2d", "1/3", "2/3", 0.835], ["Ni", "1b", 0, 0, 0.5], ["Cl", "3e", 0.5, 0, 0], ["Cl", "6i", 0.1626, 0.8374, 0.6618]]}}, "notes_on_the_results": {"notes": ["Through its 6 Cl, Cu shares corners with 3 Cu (Cu–Cl–Cu 180°) and 3 Ni. Through its 6 Cl, Ni shares corners with 6 Cu. That count leaves out Rb.", "Occupations of the d shells' natural orbitals, out of 1 for each spin, with U = 3 eV on Cu and 2.4 eV on Ni: Cu, majority 1.00 × 3, 0.99 × 2 and minority 1.00 × 3, 0.79 × 2; Ni, majority 1.00 × 3, 0.98 × 2 and minority 1.00 × 3, 0.19 × 2.", "The electrons with a U may settle in several states, and this is the lowest that a search found in this cell.", "Its Fermi level lies about 1.0 eV below a gap of about 1.2 eV, with 2 holes between them for every 15 atoms.", "The crystal comes out as a metal with its U, which suits insulators: a U favours moments, and an order of charges or orbitals that would open a gap can be missed."]}, "run_times": {"relaxation_and_ground_state": ["The learned potential PET-OMat, first guess at the structure, which DFT may not use (15 atoms): 14 s on 4 vCPUs (AMD EPYC).", "r²SCAN+U single point, 3 runs (15 atoms, spin-polarised): from 23 s (18 k-points, light settings) to 51 s (36 k-points) on 4 vCPUs (Intel Xeon), summing to 1.7 min.", "r²SCAN+U search for the lowest filling of the orbitals, 2 runs (15 atoms, 9 k-points, spin-polarised, light settings): 67 to 86 s each on 4 vCPUs (Intel Xeon).", "r²SCAN+U single point, 17 runs (15 atoms): from 12 s (36 k-points, spin-polarised) to 73 s (72 k-points, spin-polarised, light settings) on 4 vCPUs (Intel Xeon), summing to 11 min.", "r²SCAN+U single point, 13 runs (spin-polarised): from 15 s (30 atoms, 36 k-points, light settings) to 1.9 min (60 atoms, 98 k-points) on 16 vCPUs (Intel Xeon), summing to 8.9 min.", "r²SCAN+U relaxation, 3 runs (144 k-points, spin-polarised): from 22 s (15 atoms, 5 steps) to 78 s (30 atoms, 4 steps) on 16 vCPUs (Intel Xeon), summing to 2.4 min.", "r²SCAN+U single point with band energies, 3 runs (15 atoms, 392 k-points, spin-polarised): from 17 s (bands at 11 k-points) to 55 s (bands at 104 k-points) on 16 vCPUs (Intel Xeon), summing to 1.8 min.", "Together these used 4.5 vCPU-hours."]}}